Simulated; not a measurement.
{"material": "amorphous Ga₀.₇Ti₀.₃O₁N₀.₄₃ on monolayer MoS₂", "family": "amorphous insulators on monolayer channels", "design": {"channel": "MoS2", "host": "Ga", "guest": "Ti", "share": 0.3, "nitrogen": 0.3}, "what": "one periodic stack of amorphous Ga₀.₇Ti₀.₃O₁N₀.₄₃ and monolayer MoS₂, with two interfaces", "formula": "Ga38Mo12Ti16H8N24O57S24", "method": "A stack is periodic, with one perfect trigonal prismatic sheet of 12 formula units between the two faces of a film of the insulator. The film was melted and quenched alone by the learned potential PET-MAD, with every mass set to 25 u, and four hydrogens on each face, which extra anions balance (two H₂O in an oxide). Restraints kept it within 21 Å, the anions apart, and each hydrogen on an anion near its face. That potential, with D3's dispersion, laid the sheet on the film and set the stack's height. Then r²SCAN+rVV10 relaxed its atoms for up to about eight steps at Γ, and r²SCAN at one other k-point lined up the sheet and the film's middle by the potentials at their atoms. The insulator's edges are medians over 6 cells of the glass alone, which PET-MAD quenched and r²SCAN relaxed. They are from PBE0 with 1/ε∞ of exact exchange, in one snapshot of PET-MAD's zero-point and 300 K vibrations. The sheet is cut from the 2H crystal, as r²SCAN+rVV10 relaxes that. Its edges are the free sheet's in HSE06, each moved as spin–orbit coupling moves r²SCAN's. The code is our DFT code, but for the crystal, the spin–orbit shifts and the glass's ε∞, which are VASP's.", "check_against_measurements": {"summary": "This method failed its check, against 20 barriers for holes by photoemission on MoS₂ and WS₂ of one or more layers. A change of insulator was 1.31 eV off (root mean square), where 0.5 was allowed and predicting no change gives 1.28. The values were 1.0 eV off, and the worst, one each of TiO₂ and ZnO, 2.5 eV. Three changes of channel on silica were 0.95 eV off, against 0.57. Six conduction edges by internal photoemission were from 0.4 eV too low to 1.4 eV too high. These figures are from before hydrogen was tethered to the anions in the melt. The channel's gap, which the barrier for electrons subtracts, is unchecked, as are the density, the permittivity and the bonds.", "properties": {}}, "caveats": ["The barriers rest on the dipoles of the film's faces, which the potential and the assumed amount of hydrogen set, and the standard errors leave that out. The potential feels no long-range field, and nothing keeps a film unpolarised. So a stack's barriers are for the film's middle, between faces whose own can differ by 2 eV. An insulator that is grown on a sheet may meet it quite differently, and its screening of the sheet's gap isn't included.", "A stack has a gap if r²SCAN gives it over 0.3 eV at its one k-point. The others are averaged in, and the mean is unsound if they are the majority.", "By our own rule, a cell is partly crystallised if its cations' strongest Bragg peak is over half a perfect crystal's. Glassy ones have 0.15 to 0.4 of it, and some lie between.", "The hybrid's gaps of these glasses can miss those of real films by about 2 eV either way. Silica's is 9.9 eV against a measured 8.9 (Afanas'ev and Stesmans, 2000).", "The quick quench leaves defects in some films, such as molecules of water, or silicon with under four anions."], "this_stack": {"electron_barrier_ev": 1.133, "hole_barrier_ev": 0.937, "r2scan_gap_at_one_k_point_ev": 1.764}, "mean_of_all_stacks": {"electron_barrier_ev": 0.887, "hole_barrier_ev": 1.184, "percent_with_a_gap": 87.5}, "partly_crystallised": false, "strongest_bragg_peak_of_the_cations": 0.242, "closest_pair_across_without_hydrogen": {"atoms": "S–O", "angstrom": 3.02}, "hydrogens_on_no_anion": 0, "oxygens_with_two_or_more_hydrogens": 0, "quench_ps": 15.3, "structure_from_learned_potential": {"lattice_angstrom": [[11.0, 0.0, 0.0], [-5.5, 9.526, 0.0], [0.0, 0.0, 24.674]], "sites_fractional": [["Mo", 0.1461, 0.6477, 0.0567], ["S", 0.8122, 0.315, 0.993], ["S", 0.8144, 0.3156, 0.1189], ["Mo", 0.3142, 0.981, 0.0567], ["S", 0.9803, 0.6475, 0.9932], ["S", 0.9799, 0.6491, 0.1195], ["Mo", 0.146, 0.1479, 0.0562], ["S", 0.8116, 0.8124, 0.9925], ["S", 0.8139, 0.8155, 0.1191], ["Mo", 0.3143, 0.4826, 0.0575], ["S", 0.9801, 0.1476, 0.9922], ["S", 0.9775, 0.1461, 0.1178], ["Mo", 0.4809, 0.8143, 0.0572], ["S", 0.1484, 0.4824, 0.9935], ["S", 0.1445, 0.4798, 0.1191], ["Mo", 0.4813, 0.3143, 0.0577], ["S", 0.1472, 0.9818, 0.9937], ["S", 0.1443, 0.9803, 0.1183], ["Mo", 0.6468, 0.6479, 0.0569], ["S", 0.3159, 0.3167, 0.995], ["S", 0.3125, 0.314, 0.1203], ["Mo", 0.8124, 0.9797, 0.0552], ["S", 0.4806, 0.6482, 0.9941], ["S", 0.481, 0.6485, 0.1206], ["Mo", 0.6464, 0.1479, 0.0564], ["S", 0.3147, 0.8132, 0.9948], ["S", 0.3126, 0.8138, 0.1199], ["Mo", 0.8137, 0.482, 0.0565], ["S", 0.4804, 0.1487, 0.9939], ["S", 0.48, 0.1467, 0.1201], ["Mo", 0.9786, 0.8135, 0.0557], ["S", 0.6462, 0.4807, 0.994], ["S", 0.6481, 0.4823, 0.1202], ["Mo", 0.9792, 0.3139, 0.0554], ["S", 0.6451, 0.9808, 0.9932], ["S", 0.6492, 0.9823, 0.119], ["N", 0.2307, 0.5456, 0.5369], ["O", 0.4506, 0.0226, 0.3241], ["O", 0.4845, 0.3781, 0.7564], ["O", 0.4439, 0.4507, 0.5373], ["Ga", 0.2238, 0.7084, 0.6681], ["O", 0.6614, 0.2884, 0.4862], ["O", 0.1261, 0.5171, 0.654], ["Ga", 0.0963, 0.3344, 0.7677], ["N", 0.7545, 0.058, 0.3407], ["O", 0.5461, 0.6879, 0.7487], ["Ga", 0.1526, 0.8893, 0.6276], ["N", 0.0286, 0.1168, 0.4002], ["O", 0.011, 0.9784, 0.2984], ["Ga", 0.4286, 0.0794, 0.2545], ["O", 0.626, 0.069, 0.8506], ["Ti", 0.6874, 0.8503, 0.5554], ["N", 0.1941, 0.9304, 0.3846], ["O", 0.9608, 0.7818, 0.6203], ["O", 0.5021, 0.9623, 0.2353], ["N", 0.2798, 0.2425, 0.8679], ["Ga", 0.4351, 0.9723, 0.8421], ["N", 0.2761, 0.8197, 0.6007], ["O", 0.1339, 0.7458, 0.2934], ["Ga", 0.1327, 0.9055, 0.3107], ["O", 0.2798, 0.318, 0.2728], ["Ga", 0.8395, 0.2502, 0.3192], ["Ga", 0.5269, 0.1829, 0.3695], ["O", 0.6647, 0.2834, 0.7341], ["N", 0.6303, 0.4929, 0.4243], ["Ga", 0.19, 0.0375, 0.8652], ["Ga", 0.2467, 0.9799, 0.7333], ["Ga", 0.2469, 0.4774, 0.6089], ["Ga", 0.6445, 0.9407, 0.8121], ["Ga", 0.5881, 0.9284, 0.2986], ["O", 0.2717, 0.4185, 0.4008], ["Ga", 0.6477, 0.6453, 0.7963], ["O", 0.7443, 0.8391, 0.8288], ["O", 0.9967, 0.9569, 0.8693], ["Ga", 0.9956, 0.1835, 0.5843], ["O", 0.3306, 0.2163, 0.4628], ["Ga", 0.1741, 0.0755, 0.4193], ["Ga", 0.57, 0.0952, 0.7258], ["O", 0.3679, 0.155, 0.5573], ["Ti", 0.3614, 0.3887, 0.8047], ["O", 0.9339, 0.3123, 0.5562], ["Ti", 0.8716, 0.6988, 0.6951], ["O", 0.9016, 0.8536, 0.7363], ["O", 0.5059, 0.5292, 0.8414], ["O", 0.8858, 0.5417, 0.6917], ["Ti", 0.4207, 0.3822, 0.4178], ["N", 0.4166, 0.2716, 0.3623], ["Ga", 0.6537, 0.0185, 0.4096], ["N", 0.5852, 0.0959, 0.5541], ["O", 0.5009, 0.8393, 0.3724], ["Ti", 0.753, 0.2882, 0.5661], ["Ti", 0.9313, 0.05, 0.4758], ["Ga", 0.761, 0.5082, 0.3692], ["O", 0.154, 0.0146, 0.7868], ["Ga", 0.4161, 0.6051, 0.5103], ["Ga", 0.931, 0.4115, 0.6737], ["Ga", 0.6974, 0.4725, 0.4908], ["Ga", 0.1441, 0.3804, 0.2633], ["O", 0.216, 0.2805, 0.7377], ["N", 0.091, 0.2143, 0.508], ["O", 0.0182, 0.4019, 0.4366], ["O", 0.3691, 0.7453, 0.7127], ["N", 0.2347, 0.0214, 0.2467], ["O", 0.7453, 0.8546, 0.4825], ["Ga", 0.8858, 0.9844, 0.3493], ["O", 0.9572, 0.126, 0.785], ["Ga", 0.0754, 0.3835, 0.5011], ["O", 0.1355, 0.7982, 0.7012], ["O", 0.524, 0.2713, 0.2494], ["Ga", 0.4852, 0.9379, 0.5989], ["N", 0.9551, 0.6321, 0.3891], ["Ga", 0.656, 0.6916, 0.3071], ["O", 0.838, 0.6774, 0.4814], ["O", 0.6398, 0.8148, 0.2647], ["Ga", 0.8573, 0.1155, 0.7182], ["Ga", 0.4604, 0.3808, 0.297], ["Ga", 0.1408, 0.1323, 0.2523], ["O", 0.0408, 0.9345, 0.4697], ["O", 0.2391, 0.5538, 0.2337], ["N", 0.0359, 0.3795, 0.3253], ["O", 0.4349, 0.5677, 0.6315], ["O", 0.9104, 0.5096, 0.278], ["O", 0.2477, 0.8089, 0.4663], ["Ti", 0.0533, 0.5903, 0.3346], ["O", 0.7583, 0.5877, 0.7654], ["O", 0.4516, 0.8083, 0.8255], ["N", 0.2868, 0.95, 0.881], ["O", 0.6096, 0.8819, 0.6278], ["N", 0.4993, 0.0495, 0.4292], ["Ga", 0.2153, 0.7123, 0.534], ["Ga", 0.8744, 0.665, 0.5601], ["O", 0.8025, 0.0975, 0.4568], ["O", 0.4592, 0.5698, 0.3267], ["O", 0.6955, 0.6931, 0.5709], ["O", 0.6939, 0.6095, 0.6681], ["Ti", 0.3319, 0.8737, 0.3964], ["N", 0.6686, 0.9924, 0.7359], ["Ti", 0.3869, 0.6243, 0.38], ["N", 0.2352, 0.0647, 0.6658], ["O", 0.0368, 0.6845, 0.5239], ["Ga", 0.4157, 0.1674, 0.6303], ["O", 0.0366, 0.2082, 0.2292], ["N", 0.7399, 0.4691, 0.5649], ["Ti", 0.5614, 0.5205, 0.6074], ["O", 0.7647, 0.2347, 0.2473], ["O", 0.4086, 0.0196, 0.769], ["N", 0.6658, 0.5249, 0.2974], ["O", 0.2401, 0.6694, 0.3746], ["Ga", 0.0767, 0.3116, 0.3899], ["O", 0.8618, 0.0097, 0.5602], ["O", 0.9425, 0.3126, 0.7315], ["O", 0.9658, 0.1196, 0.6622], ["O", 0.5005, 0.7924, 0.5359], ["O", 0.4808, 0.0526, 0.6588], ["Ga", 0.275, 0.2577, 0.5363], ["N", 0.7127, 0.3173, 0.3448], ["N", 0.4901, 0.6272, 0.441], ["Ti", 0.037, 0.7639, 0.4502], ["O", 0.7802, 0.2743, 0.6374], ["Ga", 0.5636, 0.8138, 0.6957], ["O", 0.525, 0.3537, 0.6478], ["N", 0.1945, 0.2868, 0.607], ["N", 0.2458, 0.479, 0.8042], ["Ti", 0.6951, 0.705, 0.435], ["Ti", 0.7251, 0.3961, 0.2716], ["Ti", 0.9667, 0.9662, 0.7976], ["Ti", 0.4964, 0.1342, 0.4998], ["N", 0.7666, 0.7908, 0.3702], ["Ga", 0.3683, 0.6582, 0.7799], ["Ga", 0.1634, 0.1895, 0.6731], ["Ti", 0.6388, 0.4247, 0.7183], ["H", 0.5441, 0.9595, 0.2011], ["H", 0.8304, 0.2377, 0.2206], ["H", 0.192, 0.9511, 0.2158], ["H", 0.1876, 0.6034, 0.2341], ["H", 0.2794, 0.9142, 0.9191], ["H", 0.2135, 0.2659, 0.8886], ["H", 0.3634, 0.2763, 0.8937], ["H", 0.7665, 0.8428, 0.8672]]}, "structure_after_r2scan": {"lattice_angstrom": [[11.0, 0.0, 0.0], [-5.5, 9.526, 0.0], [0.0, 0.0, 24.674]], "sites_fractional": [["Mo", 0.0745, 0.5657, 0.06], ["S", 0.7417, 0.2323, 0.9959], ["S", 0.7415, 0.2324, 0.1223], ["Mo", 0.2423, 0.8997, 0.0603], ["S", 0.9083, 0.5656, 0.9963], ["S", 0.9072, 0.5649, 0.1233], ["Mo", 0.0738, 0.0653, 0.0606], ["S", 0.7417, 0.732, 0.9958], ["S", 0.7413, 0.7324, 0.1229], ["Mo", 0.2412, 0.3997, 0.0609], ["S", 0.9091, 0.0658, 0.9962], ["S", 0.9064, 0.0647, 0.1233], ["Mo", 0.4076, 0.7316, 0.0599], ["S", 0.0757, 0.3994, 0.9967], ["S", 0.0729, 0.3986, 0.1233], ["Mo", 0.4089, 0.2332, 0.0609], ["S", 0.0756, 0.8997, 0.997], ["S", 0.0733, 0.8975, 0.1233], ["Mo", 0.5745, 0.5661, 0.0594], ["S", 0.2409, 0.2322, 0.9982], ["S", 0.2411, 0.2323, 0.124], ["Mo", 0.7423, 0.8988, 0.0592], ["S", 0.4067, 0.5649, 0.9966], ["S", 0.4092, 0.5665, 0.1236], ["Mo", 0.5756, 0.0659, 0.0596], ["S", 0.2414, 0.7329, 0.9968], ["S", 0.2415, 0.7324, 0.1234], ["Mo", 0.7414, 0.3991, 0.0594], ["S", 0.4095, 0.0678, 0.9977], ["S", 0.4104, 0.0664, 0.1237], ["Mo", 0.9076, 0.7316, 0.0597], ["S", 0.5737, 0.3984, 0.9964], ["S", 0.5763, 0.4014, 0.1232], ["Mo", 0.9083, 0.2319, 0.0595], ["S", 0.5742, 0.8984, 0.9962], ["S", 0.5759, 0.8984, 0.1222], ["N", 0.2496, 0.5686, 0.5357], ["O", 0.4459, 0.041, 0.3274], ["O", 0.506, 0.4073, 0.7526], ["O", 0.4635, 0.4738, 0.5369], ["Ga", 0.2439, 0.7322, 0.6671], ["O", 0.674, 0.3069, 0.485], ["O", 0.1439, 0.5412, 0.6525], ["Ga", 0.1149, 0.3544, 0.7673], ["N", 0.7752, 0.0789, 0.3396], ["O", 0.5657, 0.7112, 0.748], ["Ga", 0.1727, 0.913, 0.6264], ["N", 0.0492, 0.1412, 0.3997], ["O", 0.0284, 0.0005, 0.2978], ["Ga", 0.4384, 0.0925, 0.256], ["O", 0.6384, 0.0873, 0.8514], ["Ti", 0.7075, 0.8732, 0.5538], ["N", 0.2012, 0.9458, 0.3851], ["O", 0.9798, 0.8056, 0.6196], ["O", 0.5206, 0.9803, 0.2408], ["N", 0.3092, 0.2602, 0.8661], ["Ga", 0.4474, 0.9859, 0.8421], ["N", 0.2958, 0.8424, 0.6001], ["O", 0.1565, 0.7672, 0.2932], ["Ga", 0.1476, 0.9243, 0.3102], ["O", 0.2949, 0.3355, 0.2699], ["Ga", 0.8598, 0.2711, 0.3193], ["Ga", 0.5417, 0.2042, 0.3699], ["O", 0.683, 0.3063, 0.7343], ["N", 0.6498, 0.5148, 0.4236], ["Ga", 0.2053, 0.0542, 0.8628], ["Ga", 0.265, 0.0007, 0.7321], ["Ga", 0.2651, 0.5015, 0.6077], ["Ga", 0.6617, 0.9629, 0.8118], ["Ga", 0.6171, 0.9422, 0.2976], ["O", 0.2926, 0.4432, 0.4016], ["Ga", 0.668, 0.6677, 0.7947], ["O", 0.7626, 0.8618, 0.8281], ["O", 0.0138, 0.9796, 0.8683], ["Ga", 0.0152, 0.2077, 0.5839], ["O", 0.3516, 0.2374, 0.463], ["Ga", 0.1941, 0.0997, 0.4188], ["Ga", 0.5876, 0.118, 0.7262], ["O", 0.3831, 0.1738, 0.5576], ["Ti", 0.3827, 0.4093, 0.8023], ["O", 0.9532, 0.3364, 0.5559], ["Ti", 0.8911, 0.7231, 0.6933], ["O", 0.9156, 0.8771, 0.7349], ["O", 0.526, 0.551, 0.8392], ["O", 0.8981, 0.5607, 0.6893], ["Ti", 0.4395, 0.4046, 0.4183], ["N", 0.4316, 0.2936, 0.3624], ["Ga", 0.6713, 0.0402, 0.4081], ["N", 0.603, 0.1181, 0.5541], ["O", 0.5216, 0.8619, 0.3683], ["Ti", 0.7715, 0.3099, 0.566], ["Ti", 0.9507, 0.0707, 0.4747], ["Ga", 0.7801, 0.5254, 0.3695], ["O", 0.1689, 0.0329, 0.7852], ["Ga", 0.4345, 0.6282, 0.5089], ["Ga", 0.9497, 0.4345, 0.6723], ["Ga", 0.7226, 0.4948, 0.4892], ["Ga", 0.158, 0.3972, 0.2603], ["O", 0.2348, 0.299, 0.7383], ["N", 0.1094, 0.2361, 0.5089], ["O", 0.0355, 0.4217, 0.4356], ["O", 0.388, 0.7683, 0.7122], ["N", 0.2467, 0.0371, 0.2442], ["O", 0.7673, 0.8745, 0.4823], ["Ga", 0.9066, 0.0071, 0.3498], ["O", 0.9747, 0.1487, 0.784], ["Ga", 0.0937, 0.405, 0.5003], ["O", 0.1525, 0.819, 0.7004], ["O", 0.5396, 0.284, 0.2512], ["Ga", 0.5044, 0.9604, 0.5989], ["N", 0.9737, 0.6511, 0.3892], ["Ga", 0.6781, 0.7091, 0.306], ["O", 0.8576, 0.699, 0.4801], ["O", 0.6653, 0.8308, 0.261], ["Ga", 0.8747, 0.1397, 0.717], ["Ga", 0.475, 0.4001, 0.2964], ["Ga", 0.1549, 0.1495, 0.2498], ["O", 0.057, 0.9593, 0.4698], ["O", 0.2404, 0.5622, 0.2238], ["N", 0.0569, 0.4019, 0.3235], ["O", 0.4532, 0.5923, 0.6309], ["O", 0.9247, 0.5322, 0.2804], ["O", 0.2653, 0.8351, 0.465], ["Ti", 0.0714, 0.6108, 0.3344], ["O", 0.7793, 0.6115, 0.7638], ["O", 0.4691, 0.8275, 0.8248], ["N", 0.2972, 0.9621, 0.8807], ["O", 0.6275, 0.9033, 0.6274], ["N", 0.5168, 0.0682, 0.4288], ["Ga", 0.2351, 0.737, 0.5324], ["Ga", 0.8939, 0.6877, 0.5593], ["O", 0.8192, 0.1143, 0.4554], ["O", 0.4784, 0.5911, 0.325], ["O", 0.7147, 0.7136, 0.5695], ["O", 0.714, 0.6357, 0.6666], ["Ti", 0.3472, 0.8966, 0.3928], ["N", 0.6868, 0.016, 0.7361], ["Ti", 0.4089, 0.6488, 0.3786], ["N", 0.2551, 0.0875, 0.6653], ["O", 0.0582, 0.7129, 0.5235], ["Ga", 0.4362, 0.1904, 0.6299], ["O", 0.0508, 0.2247, 0.2251], ["N", 0.7665, 0.4902, 0.563], ["Ti", 0.5784, 0.5455, 0.6065], ["O", 0.791, 0.2611, 0.2463], ["O", 0.426, 0.0431, 0.7697], ["N", 0.6812, 0.5402, 0.2964], ["O", 0.2607, 0.6924, 0.3747], ["Ga", 0.0987, 0.3361, 0.3886], ["O", 0.8771, 0.0351, 0.56], ["O", 0.9634, 0.3372, 0.7302], ["O", 0.9856, 0.1429, 0.662], ["O", 0.5211, 0.8153, 0.5348], ["O", 0.4999, 0.0752, 0.6592], ["Ga", 0.2937, 0.2798, 0.5366], ["N", 0.7303, 0.3337, 0.3457], ["N", 0.5114, 0.6517, 0.4401], ["Ti", 0.0566, 0.7892, 0.4492], ["O", 0.7984, 0.2935, 0.6374], ["Ga", 0.5829, 0.8381, 0.6955], ["O", 0.5472, 0.3781, 0.6458], ["N", 0.2147, 0.3117, 0.6071], ["N", 0.2666, 0.499, 0.803], ["Ti", 0.715, 0.7258, 0.4339], ["Ti", 0.7405, 0.4113, 0.2718], ["Ti", 0.9836, 0.9887, 0.7959], ["Ti", 0.5119, 0.1543, 0.4993], ["N", 0.7859, 0.8124, 0.3691], ["Ga", 0.387, 0.678, 0.7787], ["Ga", 0.1835, 0.2124, 0.6725], ["Ti", 0.6625, 0.4492, 0.7156], ["H", 0.5412, 0.9558, 0.2055], ["H", 0.8582, 0.2592, 0.2215], ["H", 0.203, 0.9632, 0.2145], ["H", 0.2072, 0.6253, 0.2342], ["H", 0.2534, 0.8826, 0.9077], ["H", 0.2514, 0.2893, 0.8895], ["H", 0.3971, 0.2897, 0.889], ["H", 0.7908, 0.8683, 0.866]]}, "definitions": "The barrier for holes is the channel's valence edge less the insulator's, and that for electrons is the insulator's conduction edge less the channel's. By our own rule, the glass's valence edge passes over one filled level for every 20 anions, which in oxides usually puts it 0.2 to 0.7 eV under the highest, and with nitrogen can put it further. Its conduction edge passes over up to as many empty levels that are spread over fewer than ten atoms.", "run_times": ["r²SCAN and HSE06 on the channel in our DFT code, 2 runs (3 to 12 atoms): 8 to 30 s each on 16 vCPUs (AMD EPYC, Intel Xeon).", "melt, quench and vibrations of the glass with PET-MAD, 6 runs (122 atoms): 1,941 to 3,144 s each on 4 vCPUs (AMD EPYC).", "r²SCAN relaxation of the glass in our DFT code, 6 runs (122 atoms): 311 to 630 s each on 16 vCPUs (AMD EPYC, Intel Xeon).", "levels of the glass in our DFT code, once with HSE06 and twice with dielectric-dependent PBE0, 6 runs (122 atoms): 480 to 1,030 s each on 16 vCPUs (AMD EPYC, Intel Xeon).", "melt and quench of the film with PET-MAD, 16 runs (143 atoms): 1,013 to 3,450 s each on 4 vCPUs (AMD EPYC, Intel Xeon).", "relaxation of the sheet on the film with PET-MAD and D3, 16 runs (179 atoms): 455 to 919 s each on 4 vCPUs (AMD EPYC).", "r²SCAN+rVV10 relaxation of the stack in our DFT code, 16 runs (179 atoms): 74 to 144 s each on 16 vCPUs (AMD EPYC, Intel Xeon)."]}